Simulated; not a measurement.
{"formula": "Sr2Cu4AuSb3", "space_group": "P-4m2", "property": "electric field gradients and quadrupole couplings", "method": {"name": "r²SCAN", "program": "dft", "known_error": "These runs use's own PAW data, which differ from the ground state's."}, "notes": ["The gradients are for atoms at rest. Vzz is the tensor's principal value of largest size. A coupling is the size of eQVzz/h, for the isotope's tabulated quadrupole moment Q (Stone, IAEA, INDC(NDS)-0833, 2021). A site's number counts its element's sites in the structure's order.", "Spin–orbit coupling is left out, which can move the gradients at and beside Au and Sb. In our tests it moved some heavy elements' by next to nothing, and Bi's in Bi₂Se₃ by over half."], "caution": "Some of these results are doubtful; see the notes after them.", "structure": {"cell": {"a": 4.508, "c": 10.603}, "sites": [["Sr", "2g", 0, 0.5, 0.2487], ["Cu", "1a", 0, 0, 0], ["Cu", "1b", 0.5, 0.5, 0], ["Cu", "2g", 0, 0.5, 0.6255], ["Au", "1c", 0.5, 0.5, 0.5], ["Sb", "1d", 0, 0, 0.5], ["Sb", "2g", 0, 0.5, 0.867]], "relaxed_in": "r²SCAN", "starting_structure": "a calculated one from the Alexandria database"}, "values": {"sites": {"Sr": {"Vzz_1e21_V_per_m2": 1.05, "asymmetry": 0.2, "isotope": "87Sr", "quadrupole_coupling_size_MHz": 7.73, "highest_NQR_line_MHz": 1.28}, "Cu1": {"Vzz_1e21_V_per_m2": -0.75, "asymmetry": 0.0, "isotope": "63Cu", "quadrupole_coupling_size_MHz": 3.97, "highest_NQR_line_MHz": 1.98}, "Cu2": {"Vzz_1e21_V_per_m2": -0.29, "asymmetry": 0.0, "isotope": "63Cu", "quadrupole_coupling_size_MHz": 1.55, "highest_NQR_line_MHz": 0.773}, "Cu3": {"Vzz_1e21_V_per_m2": 2.66, "asymmetry": 0.9, "isotope": "63Cu", "quadrupole_coupling_size_MHz": 14.2, "highest_NQR_line_MHz": 7.99}, "Au": {"Vzz_1e21_V_per_m2": 23.0, "asymmetry": 0.0, "Vzz_axis": "along c", "isotope": "197Au", "quadrupole_coupling_size_MHz": 305, "highest_NQR_line_MHz": 152}, "Sb1": {"Vzz_1e21_V_per_m2": -26.0, "asymmetry": 0.0, "isotope": "121Sb", "quadrupole_coupling_size_MHz": 341, "highest_NQR_line_MHz": 102}, "Sb2": {"Vzz_1e21_V_per_m2": 3.23, "asymmetry": 0.41, "isotope": "121Sb", "quadrupole_coupling_size_MHz": 42.4, "highest_NQR_line_MHz": 12.3}}}, "ground_state": {"method": "r²SCAN", "program": "dft", "energy_above_hull_meV_per_atom": 49, "magnetic_order": "none"}, "notes_on_the_results": {"notes": ["By Löwdin's projections in the DFT code, Au's d orbitals hold 9.75 electrons, and dxy + dx²−y² − (dxz + dyz)/2 − dz² is −0.01, with z along the axis of Vzz. These counts move charge from anions to cations, so they compare only between sites with like neighbours, and to about 0.03 electron. A positive imbalance makes Vzz more positive, but uneven p orbitals, which aren't counted, often outweigh it.", "The gradient at Au is less sure than the known error says. Those of linear gold(I) were 11 to 38% too small, and those of square-planar gold(III) up to 1.9 mm/s off, most of all where the measured one is near zero.", "At Sr, Cu1, Cu2, Cu3, Sb1 and Sb2, a coarser mesh of k-points may change the gradient by up to a quarter, or by 0.04 × 10²¹ V/m² where it is small.", "Where the asymmetry is near 1, Vzz's sign and axis say little."]}, "run_times": {"this_property": ["r²SCAN single point with electric field gradients (10 atoms, 1,960 k-points): 84 s on 4 vCPUs (Intel Xeon).", "r²SCAN single point with electric field gradients on a coarser k-mesh as a check (10 atoms, 864 k-points): 1.7 min on 4 vCPUs (Intel Xeon).", "r²SCAN single point (10 atoms, 384 k-points): 55 s on 4 vCPUs (AMD EPYC).", "Together these used 16 vCPU-minutes."]}}